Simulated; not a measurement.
{"formula": "Zr5Sn3", "space_group": "P6_3/mcm", "property": "a calculation that gave no result", "of": "relaxed structure and ground state", "method": {"name": "OFR2", "program": "VASP 6.6.1", "in_general": "The crystal is relaxed with density functional theory in VASP, a plane-wave PAW code, using OFR2, a meta-GGA functional that takes the density's Laplacian in place of the orbitals' kinetic energy, with spin. DFT starts from a learned potential's guess (PET-MAD or PET-OMat) where that lies near the starting structure, and from the starting structure too where the guess goes far. A few collinear magnetic orders are tried wherever a moment survives, and the relaxation keeps the starting symmetry unless such an order lowers it. All this is at 0 K, for perfectly ordered crystals, without zero-point energy, spin–orbit coupling, a Hubbard U or long-range dispersion forces. VASP gives the energies, forces and stresses, and our own optimiser moves the atoms and the cell, with the stress corrected for the finite cutoff. In our tests 14 of 17 magnets with up to four atoms gave a result, for 4 to 38 core-hours each, and most larger ones hadn't after three hours on 16 CPUs. Its stress missed its energy's slope by enough to move the volumes of elemental H, Mn and Fe by 4 to 5%, and its forces on Zr were noisy by up to 0.08 eV/Å. Two elements that it doesn't take here converged in it to energies that seem too low by over 0.1 eV per atom, and a compound could do the same."}, "notes": ["Its times may leave out other runs that it had begun."], "structure": {"relaxed_in": null, "starting_structure": "a calculated one from the Materials Project", "before_relaxation": {"space_group": "P6_3/mcm", "cell": {"a": 8.524, "c": 5.798}, "sites": [["Zr", "4d", "1/3", "2/3", 0], ["Zr", "6g", 0.2493, 0, 0.25], ["Sn", "6g", 0.6092, 0, 0.25]]}}, "notes_on_the_results": {"notes": ["The electrons did not reach self-consistency."]}, "run_times": {"this_calculation": ["VASP, OFR2 single point, with its SCF unconverged, 2 runs (16 atoms, 36 k-points, spin-polarised, light settings): 3.4 to 3.9 h each on 4 vCPUs (AMD EPYC).", "VASP, check of an input that wasn't run, unfinished: 2 s on 4 vCPUs (AMD EPYC).", "Together these used 29 vCPU-hours."]}}